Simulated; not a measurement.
{"formula": "Ba2DyBiO6", "space_group": "Fm-3m", "property": "large polarons", "method": {"name": "r²SCAN, by Fröhlich's model and Feynman's solution of it, from the band masses, the Born charges and the vibrations at Γ", "program": "our DFT code", "known_error": "In our tests on six simple semiconductors and halides, the electrons' coupling lay within 20% of the value that follows from measurements in five (listed by Devreese, arXiv:cond-mat/0004497) and was half of it in CuCl (whose measured phonon we took from memory), and holes, edges of d or f bands and compounds of Pb, Bi or Po weren't tested; none of those tests used our PAW files with 4f in the core."}, "notes": ["Spin–orbit coupling is left out. Where an edge is made of the levels of Bi, other than s levels, it can change that carrier's mass severalfold, and the other values change with the mass.", "With 4f held in the core, the band edges are those of the other electrons, and the real crystal may have a 4f level between them.", "Masses are in electron masses, at the polar phonons' energy from each band edge, and α is the Fröhlich coupling. The model leaves out short-range forces, which can trap a carrier whatever its α.", "The remaining notes are on the crystal's structure and ground state.", "A real form can lie above another if it is made at high pressure or temperature. DFT can also misrank two forms, as r²SCAN puts rutile above anatase, and hcp Co above bcc.", "Dy is calculated as trivalent, with its 4f electrons held in the core, so their moment and levels are left out. Its PAW file is pslibrary's, regenerated with an added f projector that was set by agreement with VASP.", "The gap in r²SCAN is usually too narrow, but the 4f levels that are left out, above all Pr's and Tb's, can really lie inside a wide gap, and make the real one narrower still.", "The ground state's values with spin–orbit coupling are our DFT code's without it, plus the changes that VASP finds in r²SCAN, since our DFT code can't add it with our PAW files that hold 4f electrons in the core."], "caution": "Some of these results are doubtful; see the notes after them.", "values": {"electron_frohlich_coupling": null, "electron_polaron_binding_meV": null, "electron_polaron_mass_m_e": null, "hole_frohlich_coupling": null, "hole_polaron_binding_meV": null, "hole_polaron_mass_m_e": null, "mean_longitudinal_polar_phonon_meV": null}, "structure": {"cell": {"a": 8.605}, "sites": [["Ba", "8c", 0.25, 0.25, 0.25], ["Dy", "4a", 0, 0, 0], ["Bi", "4b", 0.5, 0.5, 0.5], ["O", "24e", 0.2571, 0, 0]], "relaxed_in": "r²SCAN", "starting_structure": "a measured one from the Crystallography Open Database"}, "ground_state": {"method": "r²SCAN", "program": "our DFT code", "energy_above_hull_meV_per_atom": 6, "magnetic_order_without_4f_moments": "none"}, "notes_on_the_results": {"notes": ["A vibration at Γ is imaginary, at 103i cm⁻¹, so the crystal would distort. That vibration's kinetic energy is 100% O.", "ε∞ is 4.37. What follows is for the undistorted crystal, and leaves out any vibration that stays imaginary with the long wave's own field. By the others, 1/ε∞ − 1/ε₀, as a mean over directions, is 0.200. The longitudinal polar modes that screen most lie between 14 and 83 meV. One mean stands for them only roughly. Of all this, only ε∞ counts as a value.", "Electrons, at Γ: the conductivity mass is 0.40, and α uses ⟨√m⟩² = 0.40. Summed over the polar modes, α is 2.22, and with a mean phonon of 47 meV the length √(ħ/2mω) is 14.2 Å. The polaron is bound by 108 meV, and its mass is 0.61. None of these numbers for the electrons counts as a value, since the crystal would distort, and since in r²SCAN another valley at X, or a flat stretch of the band, lies within 0.05 eV of their edge, and the model leaves that out.", "Holes, at Γ: the conductivity mass is 2.0, and α uses ⟨√m⟩² = 2.0, over 3 bands. Summed over the polar modes, α is 5.04, and with a mean phonon of 47 meV the length √(ħ/2mω) is 6.3 Å. The polaron is bound by 257 meV, and its mass is 9.7. The bands' mixing, which is left out, would make the polaron heavier. By direction and band, the masses run from about 0.96 to 16 or more, so one mass stands for them only roughly. None of these numbers for the holes counts as a value, since the crystal would distort.", "The remaining notes are on the crystal's structure and ground state.", "The crystal lies 6 meV per atom above another structure of this formula, one built by analogy with a form of Ba₂TbBiO₆, in space group C2/m."]}, "run_times": {"this_property": ["Our DFT code, r²SCAN DFPT Γ-point phonons, permittivity and Born charges with their ground state (10 atoms, 5×5×5 k-mesh, 6×6×6 k-mesh for the field's response in a reduced basis, 10×10×10 k-mesh for the sum of the electric susceptibility): 2.3 min on 16 vCPUs (AMD EPYC).", "Our DFT code, r²SCAN single point with band energies, 4 runs (10 atoms, 4×4×4 k-mesh): from 6 s (bands at 3 k-points) to 8 s (bands at 49 k-points) on 4 vCPUs (Intel Xeon), summing to 28 s.", "Together these used 38 vCPU-minutes."]}}